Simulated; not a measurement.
{"formula": "CaAcAlS4", "space_group": "P2_1/m", "property": "spin–orbit splittings at the band edges", "method": {"name": "r²SCAN with spin–orbit coupling", "program": "dft", "known_error": "In our tests on 11 semiconductors with no atom heavier than tellurium, r²SCAN's split-off energies were typically 5% under the measured ones (in Carrier and Wei, arXiv:cond-mat/0403409), while its gaps are usually too narrow, and its spin splittings have had only one test against measurement (Sakano et al., arXiv:1205.3005)."}, "notes": ["The bands, and so the gap, were made self-consistent with spin–orbit coupling, with no atom moved.", "The crystal has an inversion, which with time reversal keeps every level twofold, so no band's spins are split.", "Coordinates of k are in the reciprocal axes of the conventional cell.", "The remaining notes are on the crystal's structure and ground state.", "The gap in r²SCAN is typically 20 to 30% too narrow, by our tests."], "values": {"r²SCAN_gap_without_the_coupling_eV": 2.28, "r²SCAN_gap_with_the_coupling_eV": 2.28, "valence_top_at": "Γ", "conduction_bottom_at": "zone-boundary point k = (0.5, 0, 0)", "valence_spin_splitting_meV": 0, "valence_spin_splitting_coefficient_α_eV_Å": 0, "conduction_spin_splitting_meV": 0, "conduction_spin_splitting_coefficient_α_eV_Å": 0}, "structure": {"cell": {"a": 6.63, "b": 6.701, "c": 8.068, "beta": 107.9}, "sites": [["Ca", "2e", 0.2191, 0.25, 0.0516], ["Al", "2e", 0.7608, 0.25, 0.1844], ["Ac", "2e", 0.2562, 0.25, 0.5649], ["S", "2e", 0.563, 0.25, 0.91], ["S", "2e", 0.5704, 0.25, 0.3708], ["S", "4f", 0.0057, 0.0015, 0.7528]], "relaxed_in": "r²SCAN", "starting_structure": "a calculated one from the Alexandria database"}, "ground_state": {"method": "r²SCAN", "program": "dft", "energy_above_hull_meV_per_atom": 48, "magnetic_order": "none"}, "notes_on_the_results": {"notes": ["Without the coupling, neither edge is a threefold level that lies clear of the other bands, so no split-off energy is given."]}, "run_times": {"this_property": ["r²SCAN+SOC single point with band energies (14 atoms, 24 k-points, with a search for the band edges over many further k-points): 2.6 min on 16 vCPUs (AMD EPYC)."]}}